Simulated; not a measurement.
{"material": "amorphous ZrO₂ on GaN", "family": "amorphous insulators on GaN and silicon carbide", "design": {"channel": "GaN", "host": "Zr", "guest": null, "share": 0.3, "nitrogen": 0}, "what": "band alignment of amorphous ZrO₂ on GaN(0001)", "method": "The line-up is the mean of 10 stacks in r²SCAN, and the insulator's edges are the median of 6 vibrating cells in dielectric-dependent PBE0. All were quenched with the learned potential PET-MAD. The channel's edges are HSE06's, with spin–orbit coupling. The code is our DFT code, but for the channel's lattice and spin–orbit shift and the permittivity, which are VASP's. The interfaces are abrupt, with no interlayer. A stack has a gap if r²SCAN gives it over 0.3 eV at its one k-point. The others are averaged in, and the barriers are unsound if they are the majority. The optical permittivity is from r²SCAN in VASP.", "check_against_measurements": {"summary": "Barriers for holes were compared with 18 photoemission values from three groups, mostly of simple oxides on GaN. A change of insulator within one group's values was 0.63 eV off, against 1.03 eV for predicting no change, but among the metal oxides alone it was hardly better than predicting no change. Barriers for electrons failed the same check (1.6 eV off, no better than no change), and oxynitrides, the interface's own dipole and the other properties are unchecked.", "properties": {"barrier for holes": {"bar": "missed, with an error in a change of 0.63 eV, where 0.5 was allowed and predicting no change gives 1.03", "least_change_taken_as_resolved": "0.65 eV"}}, "failed": {"barrier for electrons": "an error in a change of 1.63 eV, against a bar of 0.50 and 1.60 for predicting no change"}}, "known_limit": "Against 12 measured cases on GaN and SiC, ten of this method's conduction edges were within about 0.8 eV, as often high as low. MgO's was about 3 eV too low, and that of an oxide of Al and Ti 1.5 eV too high. So a change in the barrier for electrons between insulators was no better than predicting none.", "caveats": ["By our own rule, a cell is partly crystallised if its cations' strongest Bragg peak is over half a perfect crystal's. Glassy ones have 0.15 to 0.4 of it, and some lie between.", "The hybrid's gaps of these glasses can miss those of real films by about 2 eV either way. Silica's is 9.9 eV against a measured 8.9 (Afanas'ev and Stesmans, 2000), and MgO's barriers on GaN are 2.3 eV for holes and 0.1 for electrons, against a measured 1.2 and 2.8 (Supardan and colleagues, 2019)."], "against_photoemission": "In this design's mean, the insulator's conduction edge over the channel's valence edge is 0.40 eV below one group's measured value, and the barrier for holes is 0.75 eV above one group's measured value.", "percent_of_stacks_with_a_gap": 100.0, "channel_gap_ev": 3.154, "values": {"electron_barrier_ev": 1.145, "hole_barrier_ev": 1.148, "insulator_gap_ev": 5.447, "density_g_cm3": 5.262, "optical_permittivity": 4.525}, "standard_errors_of_sampling": {"electron_barrier_ev": 0.052, "hole_barrier_ev": 0.048, "insulator_gap_ev": 0.046, "density_g_cm3": 0.034, "optical_permittivity": 0.04}, "partly_crystallised_but_counted_with_the_rest": {"stacks": "0 of 10", "cells_of_the_glass": "0 of 6"}, "definitions": "The barrier for holes is the channel's valence edge less the insulator's, and that for electrons is the insulator's conduction edge less the channel's. By our own rule, the glass's valence edge passes over one filled level for every 20 anions, which in oxides usually puts it 0.2 to 0.7 eV under the highest, and with nitrogen can put it further. Its conduction edge passes over up to as many empty levels that are spread over fewer than ten atoms.", "run_times": ["r²SCAN and HSE06 on the channel's crystal in our DFT code (4 atoms): 11 s on 16 vCPUs (Intel Xeon).", "melt, quench and vibrations of the glass with PET-MAD, 6 runs (99 atoms): 888 to 1,535 s each on 4 vCPUs (AMD EPYC, Intel Xeon).", "r²SCAN relaxation of the glass in our DFT code, 6 runs (99 atoms): 70 to 394 s each on 16 vCPUs (AMD EPYC, Intel Xeon).", "levels of the glass in our DFT code, once with HSE06 and twice with dielectric-dependent PBE0, 6 runs (99 atoms): 195 to 486 s each on 16 vCPUs (AMD EPYC, Intel Xeon).", "melt and quench of the insulator on the channel with PET-MAD, 10 runs (282 atoms): 648 to 3,246 s each on 16 vCPUs (AMD EPYC, Intel Xeon).", "r²SCAN relaxation of the stack in our DFT code, 10 runs (372 atoms): 278 to 646 s each on 16 vCPUs (AMD EPYC, Intel Xeon)."]}